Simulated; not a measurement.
{"material": "amorphous Zr₀.₈Sc₀.₂O₁.₉ on GaN", "family": "amorphous insulators on GaN and silicon carbide", "design": {"channel": "GaN", "host": "Zr", "guest": "Sc", "share": 0.2, "nitrogen": 0}, "what": "one cell of amorphous Zr₀.₈Sc₀.₂O₁.₉", "formula": "Sc6Zr24O57", "method": "Quenched from the melt with the learned potential PET-MAD, which also gave the vibrations, and relaxed with its cell in r²SCAN (our DFT code). The gap with vibrations is from one snapshot, so its difference from the gap at rest is noisy. A gap is at Γ. It passes over one filled level for every 20 anions, and up to as many empty ones that are spread over fewer than ten atoms. The optical permittivity is from r²SCAN in VASP.", "check_against_measurements": {"summary": "Barriers for holes were compared with 18 photoemission values from three groups, mostly of simple oxides on GaN. A change of insulator within one group's values was 0.63 eV off, against 1.03 eV for predicting no change, but among the metal oxides alone it was hardly better than predicting no change. Barriers for electrons failed the same check (1.6 eV off, no better than no change), and oxynitrides, the interface's own dipole and the other properties are unchecked.", "properties": {"barrier for holes": {"bar": "missed, with an error in a change of 0.63 eV, where 0.5 was allowed and predicting no change gives 1.03", "least_change_taken_as_resolved": "0.65 eV"}}, "failed": {"barrier for electrons": "an error in a change of 1.63 eV, against a bar of 0.50 and 1.60 for predicting no change"}}, "known_limit": "Against 12 measured cases on GaN and SiC, ten of this method's conduction edges were within about 0.8 eV, as often high as low. MgO's was about 3 eV too low, and that of an oxide of Al and Ti 1.5 eV too high. So a change in the barrier for electrons between insulators was no better than predicting none.", "caveats": ["By our own rule, a cell is partly crystallised if its cations' strongest Bragg peak is over half a perfect crystal's. Glassy ones have 0.15 to 0.4 of it, and some lie between.", "The hybrid's gaps of these glasses can miss those of real films by about 2 eV either way. Silica's is 9.9 eV against a measured 8.9 (Afanas'ev and Stesmans, 2000), and MgO's barriers on GaN are 2.3 eV for holes and 0.1 for electrons, against a measured 1.2 and 2.8 (Supardan and colleagues, 2019)."], "quench_ps": 14.4, "partly_crystallised": false, "density_g_cm3": 4.954, "optical_permittivity_zz": 4.478, "gap_ev": {"r2scan": 4.343, "hse06": 5.413, "dielectric_dependent_pbe0": 5.925, "dielectric_dependent_pbe0_with_vibrations": 5.818}, "cations": {"Sc": {"anions_around": 6.167, "median_bond_angstrom": 2.119}, "Zr": {"anions_around": 6.417, "median_bond_angstrom": 2.112}}, "largest_force_left_ev_angstrom": 0.045, "structure_from_learned_potential": {"lattice_angstrom": [[10.373, 0.0, 0.0], [0.0, 10.373, 0.0], [0.0, 0.0, 10.373]], "sites_fractional": [["O", 0.1487, 0.8332, 0.4883], ["O", 0.1904, 0.9276, 0.8737], ["Zr", 0.1812, 0.5126, 0.0884], ["Sc", 0.7403, 0.2133, 0.6339], ["O", 0.6317, 0.9732, 0.4663], ["Zr", 0.4976, 0.0289, 0.8823], ["Zr", 0.9125, 0.3563, 0.8826], ["O", 0.6116, 0.6786, 0.1145], ["O", 0.8711, 0.9673, 0.8663], ["O", 0.0856, 0.7207, 0.7431], ["O", 0.4193, 0.0673, 0.3537], ["O", 0.3524, 0.0894, 0.0135], ["O", 0.7721, 0.5047, 0.2483], ["O", 0.7582, 0.2244, 0.4099], ["O", 0.3296, 0.6998, 0.6739], ["Sc", 0.5989, 0.7359, 0.9303], ["O", 0.5778, 0.159, 0.1778], ["O", 0.5481, 0.2319, 0.5811], ["Zr", 0.0256, 0.1626, 0.1804], ["Zr", 0.0512, 0.1418, 0.5742], ["Zr", 0.7621, 0.9029, 0.7128], ["Sc", 0.4738, 0.0541, 0.5531], ["O", 0.2065, 0.1128, 0.2351], ["Zr", 0.4876, 0.7106, 0.5457], ["O", 0.5945, 0.5568, 0.8537], ["O", 0.5444, 0.4061, 0.1047], ["O", 0.3468, 0.3128, 0.3633], ["O", 0.3969, 0.9873, 0.7235], ["Zr", 0.2693, 0.8512, 0.0375], ["Zr", 0.2746, 0.2644, 0.905], ["O", 0.1785, 0.1812, 0.767], ["Zr", 0.2042, 0.5586, 0.709], ["O", 0.9272, 0.3206, 0.2377], ["O", 0.7876, 0.7256, 0.8408], ["Zr", 0.0427, 0.0566, 0.8693], ["Zr", 0.2287, 0.8885, 0.6749], ["Zr", 0.2144, 0.4364, 0.4264], ["O", 0.4676, 0.2488, 0.8622], ["Zr", 0.4873, 0.3921, 0.5041], ["O", 0.5787, 0.3989, 0.3387], ["O", 0.3965, 0.8703, 0.4817], ["O", 0.4251, 0.8318, 0.9373], ["O", 0.387, 0.5659, 0.413], ["Zr", 0.715, 0.3003, 0.2148], ["Zr", 0.7476, 0.5774, 0.6914], ["O", 0.2219, 0.4567, 0.8782], ["O", 0.0631, 0.3129, 0.4703], ["O", 0.7671, 0.3193, 0.0101], ["O", 0.3082, 0.4219, 0.6092], ["O", 0.8246, 0.4747, 0.5403], ["Sc", 0.003, 0.7235, 0.5357], ["O", 0.0507, 0.9727, 0.682], ["Zr", 0.2348, 0.9674, 0.3692], ["Zr", 0.8023, 0.0414, 0.3816], ["O", 0.3451, 0.6016, 0.1335], ["O", 0.5961, 0.7843, 0.6963], ["O", 0.9251, 0.6686, 0.3623], ["O", 0.0241, 0.9959, 0.0656], ["O", 0.6457, 0.9315, 0.9641], ["O", 0.9295, 0.5244, 0.7804], ["O", 0.5769, 0.5382, 0.5948], ["Zr", 0.599, 0.3811, 0.9208], ["O", 0.1144, 0.5004, 0.2728], ["O", 0.0965, 0.5548, 0.5415], ["O", 0.8313, 0.1088, 0.1848], ["O", 0.0479, 0.2333, 0.9822], ["Zr", 0.778, 0.7005, 0.2364], ["Sc", 0.5321, 0.9031, 0.3085], ["Sc", 0.8199, 0.9505, 0.0622], ["O", 0.6431, 0.0649, 0.7363], ["O", 0.8757, 0.7591, 0.0785], ["O", 0.9366, 0.2168, 0.7375], ["O", 0.5865, 0.7123, 0.361], ["O", 0.2376, 0.0683, 0.5405], ["O", 0.8473, 0.0503, 0.5784], ["O", 0.0105, 0.054, 0.3804], ["Zr", 0.3908, 0.1993, 0.2038], ["Zr", 0.968, 0.6749, 0.915], ["O", 0.2688, 0.3309, 0.0961], ["Zr", 0.9236, 0.4644, 0.3788], ["O", 0.3343, 0.8705, 0.221], ["Zr", 0.5025, 0.5602, 0.2344], ["O", 0.9902, 0.5042, 0.0102], ["O", 0.1447, 0.7032, 0.0137], ["O", 0.7336, 0.365, 0.7675], ["O", 0.7316, 0.897, 0.2481], ["O", 0.8253, 0.7525, 0.5979]]}, "structure_after_r2scan": {"lattice_angstrom": [[10.637, 0.179, -0.084], [0.179, 10.567, -0.026], [-0.084, -0.026, 10.056]], "sites_fractional": [["O", 0.1532, 0.8348, 0.4864], ["O", 0.1993, 0.9099, 0.8867], ["Zr", 0.1787, 0.5066, 0.083], ["Sc", 0.7321, 0.2038, 0.6327], ["O", 0.6295, 0.9773, 0.4659], ["Zr", 0.5008, 0.0304, 0.8879], ["Zr", 0.9055, 0.3482, 0.8818], ["O", 0.6036, 0.6931, 0.1223], ["O", 0.8769, 0.9759, 0.8649], ["O", 0.0692, 0.7038, 0.7439], ["O", 0.418, 0.0591, 0.3479], ["O", 0.3607, 0.1056, 0.0096], ["O", 0.7762, 0.5115, 0.2442], ["O", 0.7494, 0.2199, 0.4183], ["O", 0.3255, 0.707, 0.6847], ["Sc", 0.6097, 0.7408, 0.9294], ["O", 0.5717, 0.1812, 0.1752], ["O", 0.5435, 0.2317, 0.5725], ["Zr", 0.015, 0.1585, 0.1902], ["Zr", 0.0428, 0.1346, 0.5772], ["Zr", 0.7613, 0.9041, 0.7138], ["Sc", 0.4769, 0.0566, 0.5564], ["O", 0.2001, 0.1177, 0.2403], ["Zr", 0.4772, 0.7051, 0.5477], ["O", 0.6185, 0.5633, 0.8561], ["O", 0.5524, 0.4279, 0.0985], ["O", 0.3577, 0.3158, 0.3614], ["O", 0.3949, 0.9978, 0.7284], ["Zr", 0.2885, 0.8013, 0.0378], ["Zr", 0.286, 0.2656, 0.8949], ["O", 0.176, 0.169, 0.7795], ["Zr", 0.2064, 0.5666, 0.7083], ["O", 0.9165, 0.3171, 0.2492], ["O", 0.7913, 0.7376, 0.8358], ["Zr", 0.0525, 0.045, 0.8845], ["Zr", 0.238, 0.8981, 0.6761], ["Zr", 0.2115, 0.4156, 0.4329], ["O", 0.4712, 0.2589, 0.8528], ["Zr", 0.4894, 0.397, 0.5044], ["O", 0.5862, 0.4155, 0.3415], ["O", 0.3968, 0.8738, 0.4896], ["O", 0.4405, 0.8368, 0.9356], ["O", 0.389, 0.5688, 0.4094], ["Zr", 0.7112, 0.3081, 0.2184], ["Zr", 0.7462, 0.5953, 0.6804], ["O", 0.2169, 0.4545, 0.8714], ["O", 0.0691, 0.3067, 0.4747], ["O", 0.7635, 0.3205, 0.0115], ["O", 0.3137, 0.425, 0.6118], ["O", 0.8299, 0.4933, 0.5318], ["Sc", 0.0087, 0.7295, 0.5335], ["O", 0.0597, 0.9706, 0.6876], ["Zr", 0.2382, 0.9662, 0.3659], ["Zr", 0.7958, 0.0405, 0.3813], ["O", 0.3438, 0.6121, 0.1103], ["O", 0.6014, 0.7773, 0.6876], ["O", 0.9324, 0.6717, 0.3549], ["O", 0.0174, 0.9898, 0.0802], ["O", 0.6551, 0.9334, 0.9577], ["O", 0.901, 0.521, 0.7892], ["O", 0.5749, 0.5384, 0.6002], ["Zr", 0.6027, 0.3864, 0.9121], ["O", 0.1195, 0.4879, 0.2713], ["O", 0.1031, 0.5558, 0.5347], ["O", 0.8225, 0.1094, 0.1854], ["O", 0.0318, 0.2233, 0.9911], ["Zr", 0.7744, 0.702, 0.2416], ["Sc", 0.5355, 0.8972, 0.3116], ["Sc", 0.8237, 0.9497, 0.0619], ["O", 0.6325, 0.0595, 0.7293], ["O", 0.8667, 0.7539, 0.079], ["O", 0.9368, 0.2195, 0.7286], ["O", 0.5843, 0.7138, 0.3705], ["O", 0.2328, 0.0672, 0.5394], ["O", 0.845, 0.0415, 0.5841], ["O", 0.9991, 0.057, 0.3835], ["Zr", 0.3862, 0.1937, 0.2015], ["Zr", 0.9607, 0.6636, 0.9176], ["O", 0.2773, 0.3336, 0.0897], ["Zr", 0.9306, 0.4724, 0.3732], ["O", 0.3361, 0.8644, 0.2168], ["Zr", 0.501, 0.5678, 0.2312], ["O", 0.9954, 0.4915, 0.0119], ["O", 0.1329, 0.6911, 0.0137], ["O", 0.7291, 0.3497, 0.7614], ["O", 0.728, 0.8975, 0.2489], ["O", 0.8299, 0.7629, 0.5885]]}, "run_times": ["r²SCAN and HSE06 on the channel's crystal in our DFT code (4 atoms): 11 s on 16 vCPUs (Intel Xeon).", "melt, quench and vibrations of the glass with PET-MAD, 6 runs (87 atoms): 1,671 to 1,768 s each on 4 vCPUs (AMD EPYC).", "r²SCAN relaxation of the glass in our DFT code, 6 runs (87 atoms): 64 to 250 s each on 16 vCPUs (AMD EPYC, Intel Xeon).", "levels of the glass in our DFT code, once with HSE06 and twice with dielectric-dependent PBE0, 6 runs (87 atoms): 143 to 413 s each on 16 vCPUs (AMD EPYC).", "melt and quench of the insulator on the channel with PET-MAD, 10 runs (293 atoms): 1,085 to 1,841 s each on 16 vCPUs (AMD EPYC, Intel Xeon).", "r²SCAN relaxation of the stack in our DFT code, 10 runs (383 atoms): 348 to 1,406 s each on 16 vCPUs (AMD EPYC, Intel Xeon)."]}